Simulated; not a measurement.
{"formula": "Sc6SnSb5", "space_group": "C2/m", "property": "optical response and colour of a metal", "method": {"name": "r²SCAN+rVV10", "program": "dft", "known_error": "In our tests on 21 metals, its reflectance near 633 nm missed the measured one by 4 percentage points in the median, but by 19 to 28 in copper, TiN and AuAl₂, and in an earlier test by 38 in VN."}, "notes": ["The spectrum is that of independent particles, without local fields or spin–orbit coupling. The free electrons' damping isn't calculated, but taken as 0.1 eV. The transitions between bands are smeared by 0.1 eV, and their lifetimes, which would smooth peaks and dips, are left out.", "A reflectance is a flat surface's at normal incidence, and the colour is that of its mirror reflection in daylight. They and ε are means over polarisations. The film is free-standing and has that mean ε, and the sunlight is AM1.5G. The sphere is far smaller than the wavelength, and a value for a range is a mean over photon energy. The dip is the lowest clear local minimum from 390 to 750 nm, and its place is only rough.", "The lowest plasmon is taken as the first energy at which ε₁ rises through zero with an ε₂ under 2, or under 5 if that zero is sharp. The strongest peak of energy loss can lie far higher. Over 8 eV ε₁ often grazes zero, so the plasmon can be many eV wide, and another zero could have counted. Its energy hasn't been tested against measurement."], "structure": {"cell": {"a": 7.172, "b": 12.438, "c": 7.183, "beta": 109.45}, "sites": [["Sc", "4i", 0.25, 0, 0.75], ["Sc", "8j", 0.25, 0.3333, 0.7502], ["Sn", "2a", 0, 0, 0], ["Sb", "2d", 0, 0.5, 0.5], ["Sb", "4g", 0, 0.3334, 0], ["Sb", "4h", 0, 0.1668, 0.5]], "relaxed_in": "r²SCAN+rVV10", "starting_structure": "a calculated one from the Alexandria database"}, "values": {"unscreened_plasma_energy_of_free_electrons_eV": 2.97, "polarisation_of_plasmon_and_onset": "none, as they are those of the mean ε", "lowest_plasmon_eV": 15.49, "interband_onset_eV": null, "reflectance_percent": {"450 nm": 43, "550 nm": 42, "633 nm": 43, "650 nm": 43}, "permittivity_at_633_nm": {"ε1": 6.2, "ε2": 14}, "dip_in_reflectance": {"wavelength_nm": 560, "reflectance_percent": 42}, "interband_ε2": {"0.5 eV": 33, "0.75 eV": 23, "1 eV": 16, "1.25 eV": 14, "1.5 eV": 14, "2 eV": 14, "3 eV": 14, "5 eV": 7.3}, "colour_CIELAB": {"L*": 71, "a*": 1, "b*": -1, "C*": 1}, "sunlight_absorbed_by_an_opaque_piece_percent": 54, "daylight_through_a_10_nm_film_percent": 32, "width_of_hyperbolic_range_eV": 0.0, "absorption_of_a_small_sphere_in_water_um2_per_um3": {"400 to 700 nm": 14, "700 to 1350 nm": 6.7}, "mean_interband_ε2_from_800_to_2500_nm": 19}, "ground_state": {"method": "r²SCAN+rVV10", "program": "dft", "energy_above_hull_meV_per_atom": 47, "magnetic_order": "none"}, "notes_on_the_results": {"notes": ["The mean ε₁ first rises through zero at 0.89 eV, but with an ε₂ of 19 that is too damped to count as a plasmon. The lowest zero that is sharp, or has little loss, is the plasmon at 15.49 eV.", "Up to 8 eV, the mean ε₂ of the transitions between bands has local peaks of 33 at 0.6 eV and 8.1 at 6.1 eV. It is already over 1 at 0.3 eV, the lowest energy that is looked at, so no onset is given. A clear window, in which it stays under 1 just above the plasmon, is looked for only where the plasmon lies under 5 eV.", "The absorption of a small sphere of it in water has no strong, clear peak between 0.5 and 5 eV, but rises to 67 μm² per μm³ by 5 eV. The sphere's plasmon needs ε₁ near −3.5 and a small ε₂.", "From 3.60 eV to 3.79 eV, ε₁ is negative for one polarisation and positive for another, and that is the widest of several such stretches. But to count as hyperbolic it has to be larger in size than ε₂ in both, and no such range is 0.05 eV wide. Within that stretch it comes nearest at 3.76 eV, where ε is −0.32 + 12i at 38° from c and 0.35 + 12i at 18° from a."]}, "run_times": {"this_property": ["r²SCAN+rVV10 single point with independent-particle optics (12 atoms, 6×6×6 k-mesh, 193 bands, k·p interpolation between the k-points): 64 s on 16 vCPUs (AMD EPYC)."]}}